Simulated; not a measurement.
{"formula": "Na2CoS2", "space_group": "Ibam", "property": "infrared spectrum", "method": {"name": "r²SCAN, from the harmonic vibrations at Γ and the Born charges, with those charges from Berry phases, and with the electronic permittivity in HSE06", "program": "dft", "known_error": "In our tests of r²SCAN on 200 measured infrared and Raman lines of 41 crystals, half of the frequencies were within 1.6% and nine in ten within 7%, soft ones worst, but no intensity was compared with a measurement; none of those tests was on a magnet."}, "notes": ["In our tests HSE06's electronic permittivity was 5% below the measured one in MnO, and 7 to 25% below PBEsol+U's in four oxides.", "By symmetry, the optical modes are 4Ag + 5B1g + 3B2g + 3B3g, seen in Raman spectra alone; 2B1u + 4B2u + 4B3u, seen in infrared spectra alone; and 2Au, seen in neither.", "Only a few kinds of bond are examined in naming a mode's motion, so it may also stretch others.", "The lines are at their harmonic, transverse frequencies. Stability away from Γ wasn't calculated. Intensities are areas, averaged over directions and for a mole of the formula as it's written. A relative one has the largest as 100, and is null where symmetry forbids the line. Brackets give the direction of the field that is absorbed. Only the main shares of the kinetic energy are given.", "The remaining notes are on the crystal's structure and ground state.", "r²SCAN can choose the wrong magnetic order, or give one to a crystal that really has none."], "caution": "The crystal's structure or ground state is in some doubt; see the notes after the results.", "structure": {"cell": {"a": 6.284, "b": 11.207, "c": 5.743}, "sites": [["Na", "8j", 0.1557, 0.3563, 0], ["Co", "4a", 0, 0, 0.25], ["S", "8j", 0.2079, 0.1096, 0]], "relaxed_in": "r²SCAN", "starting_structure": "a calculated one from the Materials Project"}, "values": {"infrared_active_lines": 10, "strongest_line_cm-1": 265, "its_intensity_km_per_mol": 390, "total_intensity_km_per_mol": 1165, "highest_polar_longitudinal_frequency_cm-1": 346, "lines": [{"frequency_cm-1": 98, "symmetry": "B3g", "relative_intensity": null, "raman_active": true, "kinetic_energy": "Na 92%"}, {"frequency_cm-1": 106, "symmetry": "B1u (∥ c)", "relative_intensity": 28, "raman_active": false, "kinetic_energy": "Na 73%, Co 16%"}, {"frequency_cm-1": 117, "symmetry": "B2g", "relative_intensity": null, "raman_active": true, "kinetic_energy": "Co 69%, S 20%"}, {"frequency_cm-1": 117, "symmetry": "B1g", "relative_intensity": null, "raman_active": true, "kinetic_energy": "S 73%, Na 25%"}, {"frequency_cm-1": 117, "symmetry": "B3u (∥ a)", "relative_intensity": 0, "raman_active": false, "kinetic_energy": "Na 65%, S 20%, Co 15%"}, {"frequency_cm-1": 133, "symmetry": "B3g", "relative_intensity": null, "raman_active": true, "kinetic_energy": "Co 62%, S 31%"}, {"frequency_cm-1": 137, "symmetry": "B2u (∥ b)", "relative_intensity": 4, "raman_active": false, "kinetic_energy": "Na 54%, Co 26%, S 20%"}, {"frequency_cm-1": 141, "symmetry": "B1g", "relative_intensity": null, "raman_active": true, "kinetic_energy": "Na 41%, Co 32%, S 27%"}, {"frequency_cm-1": 141, "symmetry": "Ag", "relative_intensity": null, "raman_active": true, "kinetic_energy": "Na 57%, S 43%"}, {"frequency_cm-1": 141, "symmetry": "Au", "relative_intensity": null, "raman_active": false, "kinetic_energy": "Na 100%"}, {"frequency_cm-1": 153, "symmetry": "B2g", "relative_intensity": null, "raman_active": true, "kinetic_energy": "Na 89%"}, {"frequency_cm-1": 157, "symmetry": "B1g", "relative_intensity": null, "raman_active": true, "kinetic_energy": "Na 76%, Co 16%"}, {"frequency_cm-1": 162, "symmetry": "Ag", "relative_intensity": null, "raman_active": true, "kinetic_energy": "Na 88%"}, {"frequency_cm-1": 164, "symmetry": "B2u (∥ b)", "relative_intensity": 0, "raman_active": false, "kinetic_energy": "S 48%, Na 48%"}, {"frequency_cm-1": 167, "symmetry": "B3u (∥ a)", "relative_intensity": 52, "raman_active": false, "kinetic_energy": "Na 59%, S 40%"}, {"frequency_cm-1": 195, "symmetry": "B1g", "relative_intensity": null, "raman_active": true, "kinetic_energy": "Na 57%, S 23%, Co 19%"}, {"frequency_cm-1": 201, "symmetry": "B2u (∥ b)", "relative_intensity": 28, "raman_active": false, "kinetic_energy": "Na 70%, S 27%"}, {"frequency_cm-1": 202, "symmetry": "B3u (∥ a)", "relative_intensity": 3, "raman_active": false, "kinetic_energy": "Na 49%, S 40%"}, {"frequency_cm-1": 206, "symmetry": "Ag", "relative_intensity": null, "raman_active": true, "kinetic_energy": "Na 55%, S 45%"}, {"frequency_cm-1": 253, "symmetry": "B2g", "relative_intensity": null, "raman_active": true, "kinetic_energy": "S 76%, Co 24%", "motion": "stretches Co–S"}, {"frequency_cm-1": 261, "symmetry": "B3g", "relative_intensity": null, "raman_active": true, "kinetic_energy": "S 69%, Co 30%", "motion": "stretches Co–S"}, {"frequency_cm-1": 263, "symmetry": "Au", "relative_intensity": null, "raman_active": false, "kinetic_energy": "S 100%", "motion": "stretches Co–S"}, {"frequency_cm-1": 265, "symmetry": "B1u (∥ c)", "relative_intensity": 100, "raman_active": false, "kinetic_energy": "S 51%, Co 49%", "motion": "stretches Co–S"}, {"frequency_cm-1": 302, "symmetry": "B2u (∥ b)", "relative_intensity": 45, "raman_active": false, "kinetic_energy": "S 67%, Co 31%", "motion": "stretches Co–S"}, {"frequency_cm-1": 304, "symmetry": "B3u (∥ a)", "relative_intensity": 38, "raman_active": false, "kinetic_energy": "S 62%, Co 38%", "motion": "stretches Co–S"}, {"frequency_cm-1": 311, "symmetry": "Ag", "relative_intensity": null, "raman_active": true, "kinetic_energy": "S 99%", "motion": "stretches Co–S"}, {"frequency_cm-1": 326, "symmetry": "B1g", "relative_intensity": null, "raman_active": true, "kinetic_energy": "S 68%, Co 32%", "motion": "stretches Co–S"}]}, "ground_state": {"method": "r²SCAN", "program": "dft", "energy_above_hull_meV_per_atom": 1, "magnetic_order": "antiferromagnetic"}, "notes_on_the_results": {"notes": ["The Born charges, as means over directions and each element's atoms, are 1.15 for Na, 1.46 for Co and −1.88 for S. A line's dipole needn't follow from the mean Born charges, since their principal values run from 0.93 to 2.35 for Co and from −2.26 to −1.13 for S.", "The remaining notes are on the crystal's structure and ground state.", "Without a U, the gap in r²SCAN of a compound with moments on an open d shell can be several times too narrow."]}, "run_times": {"this_property": ["r²SCAN finite-difference Γ-point phonons with their ground state (10 atoms, 75 k-points, spin-polarised): 2.8 min on 16 vCPUs (Intel Xeon).", "r²SCAN single point with Berry-phase polarisation, 2 runs (10 atoms, 5×5×5 k-mesh, spin-polarised): 20 to 41 s each on 4 vCPUs (Intel Xeon).", "r²SCAN single point with Berry-phase polarisation, 9 runs (10 atoms, 5×5×5 k-mesh, spin-polarised): 8 to 21 s each on 16 vCPUs, summing to 2.2 min.", "HSE06 single point (10 atoms, 3×3×3 k-mesh, spin-polarised): 29 s on 16 vCPUs (Intel Xeon).", "HSE06 DFPT permittivity and Born charges with their ground state (10 atoms, 3×3×3 k-mesh, further k-points of its own for the field's response, spin-polarised): 2.4 min on 32 vCPUs (Intel Xeon).", "Together these used 2.8 vCPU-hours."]}}